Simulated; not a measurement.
{"formula": "Cs2RbCo(CN)6", "space_group": "P2_1/c", "property": "spin–orbit splittings at the band edges", "method": {"name": "r²SCAN with spin–orbit coupling", "program": "dft", "known_error": "In our tests on 11 semiconductors with no atom heavier than tellurium, r²SCAN's split-off energies were typically 5% under the measured ones (in Carrier and Wei, arXiv:cond-mat/0403409), while its gaps are usually too narrow, and its spin splittings have had only one test against measurement (Sakano et al., arXiv:1205.3005)."}, "notes": ["The bands, and so the gap, were made self-consistent with spin–orbit coupling, with no atom moved.", "The crystal has an inversion, which with time reversal keeps every level twofold, so no band's spins are split.", "Coordinates of k are in the reciprocal axes of the conventional cell.", "The remaining notes are on the crystal's structure and ground state.", "The gap in r²SCAN is typically 20 to 30% too narrow, by our tests.", "r²SCAN puts the magnetic metals Cr, Fe and Co too low in energy beside many of their compounds, so this crystal's energy above the hull may be too high."], "values": {"r²SCAN_gap_without_the_coupling_eV": 4.9, "r²SCAN_gap_with_the_coupling_eV": 4.87, "valence_top_at": "zone-boundary point k = (0.5, 0, 0)", "conduction_bottom_at": "zone-boundary point k = (0.5, 0.5, −0.5)", "valence_spin_splitting_meV": 0, "valence_spin_splitting_coefficient_α_eV_Å": 0, "conduction_spin_splitting_meV": 0, "conduction_spin_splitting_coefficient_α_eV_Å": 0}, "structure": {"cell": {"a": 7.75, "b": 8.274, "c": 13.471, "beta": 124.13}, "sites": [["Cs", "4e", 0.2209, 0.0738, 0.7466], ["Rb", "2a", 0, 0, 0], ["Co", "2d", 0.5, 0, 0.5], ["C", "4e", 0.2681, 0.1208, 0.4657], ["C", "4e", 0.3377, 0.6888, 0.9532], ["C", "4e", 0.4233, 0.0296, 0.3424], ["N", "4e", 0.121, 0.1935, 0.442], ["N", "4e", 0.2343, 0.6957, 0.4234], ["N", "4e", 0.377, 0.0516, 0.245]], "relaxed_in": "r²SCAN", "starting_structure": "a calculated one from the Open Quantum Materials Database"}, "ground_state": {"method": "r²SCAN", "program": "dft", "energy_above_hull_meV_per_atom": 26, "magnetic_order": "none"}, "notes_on_the_results": {"notes": ["Without the coupling, neither edge is a threefold level that lies clear of the other bands, so no split-off energy is given."]}, "run_times": {"this_property": ["r²SCAN+SOC single point with band energies (32 atoms, 18 k-points, with a search for the band edges over many further k-points): 35 s on 16 vCPUs (AMD EPYC)."]}}